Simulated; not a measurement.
{"formula": "Ni2InSeS2", "space_group": "Cc", "property": "orbital make-up of the electronic states", "method": {"name": "r²SCAN, with Löwdin's projections of the states", "program": "our DFT code", "known_error": "In our tests on 61 crystals, our DFT code and VASP agreed within 0.05 eV on a centre and 1 point on a share nine times in ten, but another choice of orbitals often changes a share by 10 to 60% of itself, and typically moves a centre by 0.1 eV, or by 0.3 for an early metal's d and 0.7 for a metal's p."}, "notes": ["Our DFT code projects the states on free atoms' orbitals, made orthogonal by Löwdin's method, and our own script averages over energy, so counts and shares are approximate.", "A shell's centre is the mean energy of the middle 80% of its filled states, over all its element's atoms, and its marks are the means around their 10% and 90% points. Its count includes its share of the bonds, so a formally empty shell has one too.", "The shares of the highest filled and the lowest empty state are means over any states that are degenerate with them. Those within 0.3 eV can differ, since a flatter band nearby can outweigh that state.", "The rest of the states lies in shells that aren't named, such as most elements' outer s, or in no orbital, as between the atoms. Most metals' empty p shells aren't projected on, so their neighbours' counts and shares take in part of that weight.", "These states are calculated without spin–orbit coupling, which would split In 5p and Se 4p.", "The remaining notes are on the crystal's structure and ground state.", "r²SCAN's large moments can open a gap in a chalcogenide or pnictide of Fe, Co or Ni that is really a metal, as FeSe is, though a real gap may also be over twice as wide.", "r²SCAN can choose the wrong magnetic order, or give one to a crystal that really has none."], "caution": "The crystal's structure or ground state is in some doubt; see the notes after the results.", "values": {"filled_shells": {"Ni 3d": {"electrons_per_atom": 8.6, "centre_eV": -2.3, "lower_mark_eV": -4.6, "upper_mark_eV": -0.7}, "In 5s": {"electrons_per_atom": 1.0, "centre_eV": -6.98, "lower_mark_eV": -13.7, "upper_mark_eV": -2.3}, "In 5p": {"electrons_per_atom": 1.6, "centre_eV": null, "lower_mark_eV": null, "upper_mark_eV": -1.7}, "Se 4p": {"electrons_per_atom": 4.6, "centre_eV": -3.92, "lower_mark_eV": -6.0, "upper_mark_eV": -1.3}, "S 3p": {"electrons_per_atom": 4.7, "centre_eV": -4.55, "lower_mark_eV": -6.5, "upper_mark_eV": -1.6}}, "shares_within_0.3_eV_of_the_valence_band_top_percent": {"Ni 3d": 68, "S 3p": 14, "Se 4p": 10, "In 5p": 2, "the rest": 6}, "shares_within_0.3_eV_of_the_conduction_band_bottom_percent": {"Ni 3d": 70, "S 3p": 10, "Se 4p": 8, "In 5p": 3, "In 5s": 2, "the rest": 8}, "shares_of_the_highest_filled_state_percent": {"Ni 3d": 53, "S 3p": 29, "Se 4p": 13, "In 5p": 1, "the rest": 4}, "shares_of_the_lowest_empty_state_percent": {"Ni 3d": 72, "Se 4p": 6, "S 3p": 6, "In 5p": 3, "In 5s": 3, "the rest": 9}}, "structure": {"cell": {"a": 6.683, "b": 11.584, "c": 6.551, "beta": 106.7}, "sites": [["Ni", "4a", 0, 0.0901, 0], ["Ni", "4a", 0.0003, 0.2535, 0.4513], ["In", "4a", 0.497, 0.0911, 0.4771], ["Se", "4a", 0.4012, 0.4114, 0.1204], ["S", "4a", 0.3527, 0.0966, 0.0764], ["S", "4a", 0.3421, 0.2629, 0.6039]], "relaxed_in": "r²SCAN", "starting_structure": "a calculated one from the Open Quantum Materials Database"}, "ground_state": {"method": "r²SCAN", "program": "our DFT code", "energy_above_hull_meV_per_atom": 88, "magnetic_order": "antiferromagnetic"}, "notes_on_the_results": {"notes": ["Part of In 5p lies far down, among the s bands, which pull its lower mark down to −14.3 eV, and can pull its centre too, which comes out at −6.74 eV, so neither is given as a value.", "Energies are from the valence-band top, and states are counted down to −12 eV, or −17 for In 5s, In 5p, Se 4p and S 3p. A shell may have gaps between its marks, so its centre is a mean and needn't be a level. Weight in a distant band can pull a mark far out, and the centre too.", "The remaining notes are on the crystal's structure and ground state.", "Against the structure on which the magnetic orders were first compared, the lowest one's relaxation strains the crystal by up to 1.5% and shifts atoms by up to 0.15 Å."]}, "run_times": {"this_property": ["Our DFT code, r²SCAN single point with density of states (12 atoms, 5×5×5 k-mesh, 900-point k-mesh for the density of states, spin-polarised): 4.1 min on 16 vCPUs (AMD EPYC)."]}}